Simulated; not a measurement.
{"formula": "MgN2Cl2", "space_group": "C2/m", "property": "band gap", "method": {"name": "HSE06, without phonons or spin–orbit coupling, but for the values that name the coupling", "program": "dft"}, "notes": ["Coordinates of k are in the reciprocal axes of the conventional cell."], "values": {"band_gap_eV": 7.31, "gap_type": "direct", "valence_top_at": "Γ", "conduction_bottom_at": "Γ", "least_direct_gap_eV": 7.31, "band_gap_with_spin_orbit_eV": 7.27}, "structure": {"cell": {"a": 6.3, "b": 3.621, "c": 9.32, "beta": 96.66}, "sites": [["Mg", "2a", 0, 0, 0], ["N", "4i", 0.0486, 0, 0.4551], ["Cl", "4i", 0.3584, 0, 0.1475]], "relaxed_in": "r²SCAN+rVV10", "starting_structure": "a calculated one from the Alexandria database"}, "ground_state": {"method": "r²SCAN+rVV10", "program": "dft", "energy_above_hull_meV_per_atom": 4, "band_gap_eV": 6.06, "magnetic_order": "none"}, "notes_on_the_results": {"notes": ["The conduction bands are as low at the zone-boundary point k = (0.5, 0.5, −0.5), to within 0.01 eV.", "The gap with spin–orbit coupling is HSE06's, less the 0.04 eV that the coupling takes from the gap in r²SCAN on this structure."], "on_the_method": {"known_error": "In our tests on 19 halides to which it gave over 6 eV, HSE06 was 2 eV narrower than the measured gap on average."}}, "run_times": {"this_property": ["HSE06 single point with band energies (5 atoms, 50 k-points, bands at 5 k-points): 8 s on 16 vCPUs (Intel Xeon).", "r²SCAN single point, 2 runs (5 atoms): 7 s (98 k-points) and 11 s (360 k-points) on 4 vCPUs (Intel Xeon).", "r²SCAN single point with band energies, 2 runs (5 atoms, 98 k-points): 6 s (bands at 12 k-points) and 9 s (bands at 165 k-points) on 4 vCPUs (Intel Xeon).", "r²SCAN+SOC single point with band energies (5 atoms, 98 k-points, with a search for the band edges over many further k-points): 8 s on 16 vCPUs (Intel Xeon).", "Together these used 6.5 vCPU-minutes.", "Of these, the runs added for a study of the band edges with spin–orbit coupling (methods run: r²SCAN, r²SCAN+SOC) used 4.3 vCPU-minutes.", "A calculation may also rest on runs that weren't added for it."]}}